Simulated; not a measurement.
{"formula": "Ru4IrGa5", "space_group": "P4/mmm", "property": "Mössbauer parameters", "of": {"nucleus": "193Ir"}, "method": {"name": "r²SCAN", "program": "dft", "known_error": "These runs use the DFT code's usual PAW data, as the ground state did."}, "notes": ["The hyperfine field rests on the calculated magnetic order, leaves out its orbital and dipolar parts, which can be as large, and isn't given as a value. It has hardly been tested at this nucleus, and may be several times off.", "Spin–orbit coupling is left out, which can move the gradients at and beside Ir. In our tests it moved some heavy elements' by next to nothing, and Bi's in Bi₂Se₃ by over half.", "The gradients are those of the magnetic state, whose order, uneven filling of the orbitals or slight distortion can give a site a gradient or an asymmetry that the structure's symmetry forbids."], "caution": "The crystal's structure or ground state is in some doubt; see the notes after the results.", "structure": {"cell": {"a": 3, "c": 15.034}, "sites": [["Ru", "2g", 0, 0, 0.2006], ["Ru", "2g", 0, 0, 0.4003], ["Ir", "1a", 0, 0, 0], ["Ga", "1d", 0.5, 0.5, 0.5], ["Ga", "2h", 0.5, 0.5, 0.1038], ["Ga", "2h", 0.5, 0.5, 0.3011]], "relaxed_in": "r²SCAN", "starting_structure": "a calculated one from the Alexandria database"}, "values": {"sites": {"Ir": {"isomer_shift_mm_per_s": -1.16, "quadrupole_splitting_mm_per_s": -0.79, "Vzz_1e21_V_per_m2": -5.14, "asymmetry": 0, "Vzz_axis": "along c", "contact_hyperfine_field_T": null}}}, "ground_state": {"method": "r²SCAN", "program": "dft", "energy_above_hull_meV_per_atom": 14, "magnetic_order": "ferromagnetic", "kind_of_order_is_decided_in_this_method": false}, "notes_on_the_results": {"notes": ["The parameters are for atoms at rest. Velocities are for the γ ray of 73 keV. The splitting has the sign of eQVzz, for the ground level's tabulated quadrupole moment Q of +751 mb (Stone, IAEA, INDC(NDS)-0833, 2021).", "At Ir the calculation gives a contact hyperfine field of −0.8 T, counted as positive along the crystal's net spin moment.", "By Löwdin's projections in the DFT code, Ir's d orbitals hold 8.13 electrons, and dxy + dx²−y² − (dxz + dyz)/2 − dz² is −0.02, with z along the axis of Vzz. These counts move charge from anions to cations, so they compare only between sites with like neighbours, and to about 0.03 electron. A positive imbalance makes Vzz more positive, but uneven p orbitals, which aren't counted, often outweigh it.", "The isomer shift is against Ir metal, from the density at the nucleus by a straight line that is fitted to the measured shifts of 7 sites. So few sites make the known error itself unsure, and five of them are complex ions, which we calculated in salts of our own choice.", "The remaining notes are on the crystal's structure and ground state.", "The magnetic order is undecided, since the lowest states are too close to rank with confidence. DFT often gives a metal weak moments that the real one lacks, so this one's may not be real.", "Spin–orbit coupling takes the ground state's largest spin moment from 0.18 to 0.09 μB."]}, "run_times": {"this_property": ["r²SCAN single point with electric field gradients (10 atoms, 2,888 k-points, spin-polarised): 44 s on 16 vCPUs (Intel Xeon).", "r²SCAN single point with electric field gradients on a coarser k-mesh as a check (10 atoms, 1,350 k-points, spin-polarised): 2.6 min on 4 vCPUs (Intel Xeon).", "r²SCAN single point (10 atoms, 676 k-points, spin-polarised): 37 s on 16 vCPUs (AMD EPYC).", "Together these used 32 vCPU-minutes."]}}